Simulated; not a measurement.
{"formula": "YInSeS", "space_group": "P-6m2", "property": "lattice thermal conductivity", "of": {"temperature_K": 300}, "method": {"name": "the phonons' Boltzmann equation by relaxation times, with three-phonon and isotope scattering, and wave-like tunnelling between branches, on forces from r²SCAN+rVV10", "program": "The DFT code and phono3py 4.13, with our own scripts for the force constants", "known_error": "In our tests near 300 K, some in PBEsol, crystals that were too anharmonic for this method or had imaginary modes came out at 0.3 to 4 times the measured value."}, "notes": ["Se and S are ordered here on sites with like surroundings, over which a real sample may mix them at random. The conductivity is the ordered model's. Scattering by disorder is left out, so the disordered alloy's may be several times lower, above all where it mixes unlike masses.", "An element's sites are numbered in the order in which the structure lists them.", "Wavevectors q are in the reciprocal axes of the conventional cell."], "caution": "Some of these results are doubtful; see the notes after them.", "structure": {"cell": {"a": 4.017, "c": 15.207}, "sites": [["Y", "2g", 0, 0, 0.2426], ["In", "1c", "1/3", "2/3", 0], ["In", "1f", "2/3", "1/3", 0.5], ["Se", "2h", "1/3", "2/3", 0.3517], ["S", "2i", "2/3", "1/3", 0.1453]], "relaxed_in": "r²SCAN+rVV10", "starting_structure": "a calculated one from the Open Quantum Materials Database"}, "values": {"conductivity_W_per_m_K": null}, "ground_state": {"method": "r²SCAN+rVV10", "program": "dft", "energy_above_hull_meV_per_atom": 73, "magnetic_order": "none"}, "notes_on_the_results": {"notes": ["The conductivity isn't settled, since the fitted force constants give imaginary phonons, among them one of 11i cm⁻¹ at q = (1/3, 1/3, 1/3) (in the Brillouin zone of P-6m2), moving the atoms mostly along c, with 99% of its kinetic energy on In (99% on In1), so the crystal may be unstable at 0 K in this method, though the error from the fit or the k-points can be as large in a soft mode.", "With the imaginary modes simply left out, phono3py gives 0.66 W/(m K) at 300 K, as a mean over directions, with principal values from 0.26 to 0.86. That is by relaxation times and tunnelling, and without four-phonon scattering. It may be far off, and counts as no value. In our test in DFT, five real crystals with modes of up to 110i cm⁻¹ came out at 0.3 to 1.9 times their measured conductivities.", "A separate calculation of its harmonic spectrum, by frozen waves, found no imaginary mode at its own wavevectors.", "The remaining notes are on the crystal's structure and ground state.", "At its size, the gap in r²SCAN+rVV10 is typically 20 to 40% too narrow, by our tests, and can be under half the real one."]}, "run_times": {"this_property": ["Drawing of randomly displaced supercells: 2 s on 4 vCPUs (Intel Xeon).", "r²SCAN+rVV10 single point, 56 runs: from 6 s (32 atoms, 8 k-points) to 32 s (40 atoms, 24 k-points) on 16 vCPUs (AMD EPYC), summing to 9.8 min.", "r²SCAN+rVV10 single point, 56 runs: from 16 s (24 atoms, 8 k-points) to 26 s (40 atoms, 4 k-points) on 4 vCPUs (AMD EPYC), summing to 19 min.", "r²SCAN DFPT permittivity and Born charges with their ground state (8 atoms, 98 k-points, further k-points of its own for the field's response): 17 s on 16 vCPUs (AMD EPYC).", "phono3py, harmonic phonons, after a fit of force constants to given forces (8 atoms, 1,445 q-points): 34 s on 16 vCPUs (AMD EPYC).", "phono3py, phonon Boltzmann transport by relaxation times with three-phonon scattering, after a fit of force constants to given forces (8 atoms, 1,445 q-points): 3.9 min on 16 vCPUs (AMD EPYC).", "Together these used 5.1 vCPU-hours."]}}